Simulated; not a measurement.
{"formula": "Pb3GeO5", "space_group": "P2_1", "property": "point defect", "of": {"defect": "interstitial H"}, "method": {"name": "HSE06 supercell at one k-point, with the atoms held where r²SCAN left them after a search in PBEsol, and corrected for its size", "program": "VASP 6.6.1, with our DFT code for the band gap and the permittivities, and pydefect 0.10.1 for the correction", "known_error": "Hydrogen's levels were 0.09 eV from measured ones on average in eight semiconductors, though in wide gaps it came out deep where a shallow state is also seen."}, "notes": ["Charges from +1 to −1 were calculated, in a supercell of 72 atoms whose images lie 11.1 Å apart. There, at one mean-value k-point, away from Γ, VASP relaxed twelve defect structures with PBEsol, and then, with r²SCAN, the best at each charge that the defect held. A relaxation stops, often at its first step in the second functional, once it is predicted to gain under 4 meV more in the first or 8 meV in the second, and that gain is counted. One that runs out of steps may have up to 50 meV left. The size correction (after Kumagai and Oba) uses a static permittivity of 12 to 28 by axis.", "Only its likeliest places were calculated, so a lower one may have been missed. Only the nearest neighbours are listed, so longer bonds may be left out.", "In such a compound of Pb, HSE06's gap may be too wide as well as too narrow, and the levels' depths err with it.", "The remaining notes are on the crystal's structure and ground state.", "The gap in r²SCAN is typically 20 to 30% too narrow, by our tests.", "With spin–orbit coupling a gap in r²SCAN is usually too narrow, so it needn't be nearer the real one than the gap without."], "caution": "The crystal's structure or ground state is in some doubt; see the notes after the results.", "structure": {"cell": {"a": 5.314, "b": 10.552, "c": 5.543, "beta": 93.17}, "sites": [["Pb", "2a", 0.0058, 0, 0.019], ["Pb", "2a", 0.0146, 0.7332, 0.4953], ["Pb", "2a", 0.476, 0.2487, 0.0526], ["Ge", "2a", 0.4758, 0.0082, 0.5536], ["O", "2a", 0.1248, 0.6936, 0.8933], ["O", "2a", 0.2, 0.5434, 0.4029], ["O", "2a", 0.3332, 0.0691, 0.8109], ["O", "2a", 0.3296, 0.0904, 0.3058], ["O", "2a", 0.4265, 0.8446, 0.5323]], "relaxed_in": "r²SCAN", "starting_structure": "a measured one from the Crystallography Open Database"}, "values": {"host_band_gap_eV": 3.31, "stable_charges": [1, -1], "transition_levels": [{"charges": "+1/-1", "above_valence_band_eV": 2.75, "below_conduction_band_eV": 0.55}]}, "ground_state": {"method": "r²SCAN", "program": "our DFT code", "energy_above_hull_meV_per_atom": 0, "magnetic_order": "none"}, "notes_on_the_results": {"notes": ["VASP then ran HSE06 on three of the defect's structures and on the perfect cell, with the atoms held. Those are the states that were stable in r²SCAN or might become so, and the hybrid hasn't tested any other charge. The valence-band top is the perfect cell's highest level, moved by r²SCAN's step from its k-point to the true top, and the gap of 3.3 eV is HSE06's by our DFT code. These values leave out spin–orbit coupling, which narrows the ground state's gap by 0.17 eV.", "As the Fermi level rises through the gap, the defect's charge goes from +1 to −1. (+1/−1) lies 2.75 eV above the valence-band top and 0.55 eV below the conduction-band bottom. It takes more than one electron at once (negative U), and there the charge 0 lies 0.41 eV higher.", "Counting from the valence-band top, the study from r²SCAN's energies, in the same gap, has (+1/−1) at 2.63 eV.", "At a charge of +1, it has 1 O at 0.97 Å. At a charge of −1, it has 1 Ge at 1.63 Å.", "The remaining notes are on the crystal's structure and ground state.", "Learned potentials relaxed some other structures of this formula and put them higher, and DFT didn't calculate them, so one may still be lower."]}, "run_times": {"this_property": ["Our DFT code, r²SCAN single point (18 atoms, 36 k-points): 20 s on 4 vCPUs (Intel Xeon 6975P-C).", "Our DFT code, HSE06 single point with band energies (18 atoms, 45 k-points, bands at 2 k-points): 2.7 min on 16 vCPUs (AMD EPYC).", "Our DFT code, r²SCAN single point with band energies (18 atoms, 64 k-points, bands at 4 k-points): 16 s on 4 vCPUs (AMD EPYC).", "Our DFT code, r²SCAN DFPT Γ-point phonons, permittivity and Born charges with their ground state (18 atoms, 48 k-points, further k-points of its own for the field's response): 83 s on 16 vCPUs (AMD EPYC).", "pydefect, finite-size charge corrections, 14 runs: 2 to 3 s each on 4 vCPUs (AMD EPYC), summing to 38 s.", "Its runs, timed or not, include those on the perfect crystal, and the semilocal search for the defect's structures."]}}